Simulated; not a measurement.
{"formula": "ZnTiN2", "space_group": "P3m1", "property": "surface energy and band edges", "of": {"face": "(1 1 -2 2)", "terminations": ["Ti, with N at 0.47 Å beneath it as cut", "Zn, with N at 0.78 Å beneath it as cut"]}, "method": {"name": "r²SCAN on a slab", "program": "dft"}, "notes": ["The cut isn't flat, but goes round some atoms.", "The cut breaks 15.6 Ti–N (2.00 to 2.18 Å) and 9.4 Zn–N (2.07 Å) bonds per nm², for the two new faces together.", "The slab's two sides differ, so its energy and stress are their means, and any pair of numbers is in the order of the terminations.", "The slab is bare and stoichiometric. A learned potential (PET-OMat) chose its cut.", "The remaining notes are on the crystal's structure and ground state.", "The gap in r²SCAN is typically 20 to 30% too narrow, by our tests."], "caution": "Some of these results are doubtful; see the notes after them.", "values": {"mean_surface_energy_J_per_m2": null, "ionisation_energy_eV": null, "electron_affinity_eV": null}, "structure": {"cell": {"a": 3.065, "c": 5.201}, "sites": [["Zn", "1a", 0, 0, 0], ["Ti", "1b", "1/3", "2/3", 0.4513], ["N", "1a", 0, 0, 0.6289], ["N", "1c", "2/3", "1/3", 0.205]], "relaxed_in": "r²SCAN", "starting_structure": "a calculated one from the Alexandria database", "slab": {"atoms": 48, "thickness_A": 15.8, "surface_cell": {"a": 5.31, "b": 6.04, "gamma": 90.0}}}, "ground_state": {"method": "r²SCAN", "program": "dft", "energy_above_hull_meV_per_atom": 44, "magnetic_order": "none"}, "notes_on_the_results": {"notes": ["As cut, the slab has an electric field inside, from a polar cut or from charge that passes between its sides, and it wasn't relaxed. Another termination of this face needn't have one. Such a field tilts a slab's levels, and makes its energy depend on its thickness. So its figures are unreliable, and none is given as a value.", "The remaining notes are on the crystal's structure and ground state.", "The crystal lies 44 meV per atom above another structure of this formula, one from the Materials Project in space group Pna2_1."], "on_the_method": {"known_error": "None applies, since it gives no value."}}, "run_times": {"this_property": ["The learned potential PET-OMat, first guess at the structure, which DFT may not use (4 atoms): 14 s on 4 vCPUs (AMD EPYC).", "The learned potential PET-OMat, screening and relaxations of candidate slabs, 5 runs (at most 128 atoms): from 45 s (1 face) to 3.5 min (12 faces) on 16 vCPUs (AMD EPYC), summing to 9.1 min.", "r²SCAN single point, 8 runs (cell with vacuum): from 15 s (48 atoms, 14 k-points) to 1.7 min (40 atoms, 162 k-points) on 16 vCPUs, summing to 6.0 min.", "r²SCAN single point, 10 runs: from 5 s (4 atoms, 256 k-points) to 2.1 min (4 atoms, 4,950 k-points) on 4 vCPUs (Intel Xeon), summing to 6.7 min.", "r²SCAN relaxation in a fixed cell, 2 runs (16 k-points, cell with vacuum): 21 s (28 atoms, 7 steps) and 50 s (44 atoms, 9 steps) on 16 vCPUs (Intel Xeon).", "r²SCAN single point with band energies (44 atoms, 16 k-points, bands at 38 k-points, cell with vacuum): 58 s on 16 vCPUs (Intel Xeon).", "r²SCAN single point with band energies, 2 runs (4 atoms, bands at 1 k-point): 5 s (196 k-points) and 6 s (375 k-points) on 4 vCPUs (Intel Xeon).", "HSE06 single point with band energies (4 atoms, 375 k-points, bands at 2 k-points): 11 s on 16 vCPUs (AMD EPYC).", "HSE06 single point (28 atoms, 9 k-points, cell with vacuum): 38 s on 16 vCPUs (Intel Xeon).", "Together these used 5.3 vCPU-hours.", "These runs were for 5 cuts of its faces together."]}}